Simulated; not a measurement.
{"formula": "SrAgZn2In", "space_group": "Imm2", "property": "Bader charges", "method": {"name": "r²SCAN, with Bader's analysis of the density", "program": "our DFT code", "known_error": "In our tests on over 100 crystals, our DFT code's and VASP's mean charges of an element differed by 0.01 e in the median, and by about 0.3 e at most, in perchlorates, where our DFT code's match a calculation with all the electrons."}, "notes": ["Sites are numbered by element in the order of the structure's list, and are given only where an element's atoms differ by 0.05 e or more.", "A Bader charge is not an oxidation state: in a salt it's usually smaller, and in an alloy it also counts how the atoms share the space.", "Our own script averages the atoms' charges, and gives any maximum of the density on a bond between two like atoms of a non-metal or metalloid to those atoms.", "Electrons between the atoms, as in an electride, count as an atom's unless the density has a maximum there."], "structure": {"cell": {"a": 4.431, "b": 4.397, "c": 11.639}, "sites": [["Sr", "2a", 0, 0, 0], ["Ag", "2a", 0, 0, 0.389], ["Zn", "2a", 0, 0, 0.6132], ["Zn", "2b", 0, 0.5, 0.2413], ["In", "2b", 0, 0.5, 0.7474]], "relaxed_in": "r²SCAN", "starting_structure": "a calculated one from the Alexandria database"}, "values": {"mean_charges_e": {"Sr": 1.4, "Ag": -0.78, "Zn": -0.27, "In": -0.09}, "charges_of_unlike_sites_e": {"Zn1": -0.4, "Zn2": -0.14}, "mean_basin_volumes_Å3": {"Sr": 20.1, "Ag": 26.5, "Zn": 20.7, "In": 25.3}}, "ground_state": {"method": "r²SCAN", "program": "our DFT code", "energy_above_hull_meV_per_atom": 71, "magnetic_order": "none"}, "run_times": {"this_property": ["Our DFT code, r²SCAN single point with Bader charges (5 atoms, 864 k-points): 40 s on 4 vCPUs (AMD EPYC)."]}}